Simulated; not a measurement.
{"formula": "Ti2GaN", "space_group": "P6_3/mmc", "property": "the elastic constants, and the bulk, shear and Young's moduli, in a hybrid", "method": {"name": "small strains in a hybrid, starting from the crystal as relaxed in r²SCANh", "program": "dft", "run_in": "r²SCANh", "as_run": ["The DFT code strained the relaxed crystal in r²SCANh. Its stresses are corrected for a coarse k-mesh by runs of r²SCAN. r²SCAN has next to no gap there, so a second coarse mesh checks that correction. With unscreened exchange a metal's shear constants may be further off."], "in_general": "The crystal is strained slightly along each independent direction, in the hybrid that relaxed it and its own magnetic order. Each cell's atoms are relaxed on a coarse k-mesh, and r²SCAN's change of stress on a fine one corrects for that, except in a magnetic or correlated insulator, or where a strain nearly closes r²SCAN's gap. The moduli are Hill's means at 0 K. The DFT code relaxes the crystal and each strained cell's atoms, and gives the stresses. Our own scripts combine them and fit the constants.", "caveats": ["Those differ slightly, which adds to the error of any difference between the runs, and can by itself fail a check."]}, "caution": "Some of these results are doubtful; see the notes after them.", "values": {"bulk_modulus_in_GPa": 179, "shear_modulus_in_GPa": 125, "Young's_modulus_in_GPa": 305}, "structure": {"cell": {"a": 2.985, "c": 13.261}, "sites": [["Ti", "4f", "1/3", "2/3", 0.5867], ["Ga", "2c", "1/3", "2/3", 0.25], ["N", "2a", 0, 0, 0]], "relaxed_in": "r²SCANh", "starting_structure": "a calculated one from the Materials Project"}, "notes_on_the_results": {"notes": ["The DFT code strained the relaxed crystal in r²SCANh. Its stresses are corrected for a coarse k-mesh by runs of r²SCAN. r²SCAN has next to no gap there, so a second coarse mesh checks that correction. With unscreened exchange a metal's shear constants may be further off.", "Elastic constants in GPa (atoms relaxed under strains of about 2%, x along a and y in the plane of a and b): C₁₁ = 346, C₁₂ = 84.7, C₁₃ = 109, C₃₃ = 314, C₄₄ = 133.", "A polycrystal, by Hill's mean: bulk modulus 179 GPa, shear modulus 125 GPa, Young's modulus 305 GPa, Poisson's ratio 0.22.", "With 300 k-points on the coarse mesh in place of 162, the bulk and shear moduli are 179 and 124 GPa, and single strains' stiffnesses move by up to 3%.", "Held at r²SCANh's lattice and not its own, and with its atoms relaxed, r²SCAN gives a bulk modulus of 178 GPa and a shear modulus of 123 GPa."], "on_the_method": {"caveats": ["With 300 k-points on the coarse mesh in place of 162, the bulk and shear moduli are 179 and 124 GPa, and single strains' stiffnesses move by up to 3%."]}}, "run_times": {"this_calculation": ["r²SCAN relaxation in a fixed cell for the elastic constants, 5 runs (8 atoms, 2,645 k-points): from 9 s (2 steps) to 74 s (4 steps) on 16 vCPUs (AMD EPYC), summing to 2.6 min.", "r²SCANh relaxation in a fixed cell for the elastic constants, 4 runs (8 atoms, 162 k-points): from 42 s (3 steps) to 2.5 min (5 steps) on 16 vCPUs (AMD EPYC), summing to 6.4 min.", "r²SCAN single point for the elastic constants, 8 runs (8 atoms): from 4 s (162 k-points) to 8 s (300 k-points) on 4 vCPUs (AMD EPYC), summing to 41 s.", "r²SCAN single point for the elastic constants, 2 runs (8 atoms, 2,645 k-points): 12 to 13 s each on 4 vCPUs (AMD EPYC).", "r²SCAN single point for the elastic constants, 2 runs (8 atoms, 2,645 k-points): 14 s each on 16 vCPUs (AMD EPYC).", "r²SCANh single point for the elastic constants, 4 runs (8 atoms, 300 k-points): 24 to 67 s each on 16 vCPUs (AMD EPYC), summing to 2.9 min.", "Together these used 3.4 vCPU-hours."]}}